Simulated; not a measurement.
{"series": "Responses to fields and strains: HfO2 with n Sn on cation sites, in a cell of 32 formula units, stress-free", "what_changes": "the number n", "about": "These values are gathered from the members' own records, and the series may have further members that aren't given here. A pair of members is compared in the methods that have both. The methods disagree on it if two put it in opposite orders, each by more than any stated margin, and it's otherwise too close to tell if one is within that margin. Signs are counted likewise. A percentage is null where the mean size is within the margin. Agreement between methods doesn't show that they're right.", "quantities": [{"quantity": "the polar phase's mean static permittivity", "methods_and_checks": ["DFT, for one domain at 0 K, from structures that the learned potential PET-MAD proposed. Each functional has its own relaxations. Against measurements, the static permittivity of stress-free cells in r²SCAN+rVV10 had errors of −31 to +145% (8 values) in HfO2 and its alloys and −11 to +27% (6 values) in ZrO2 and its alloys."], "members": [{"member": "n = 0 (Hf32O64)", "r²SCAN+rVV10": 20.9, "r²SCAN": 21.6, "PBEsol": 22.3, "LDA": 21.1, "HSE06": 20.8}, {"member": "n = 1 (Hf31SnO64)", "r²SCAN+rVV10": 20.9, "r²SCAN": 21.6, "PBEsol": 22.2, "LDA": 21.0, "HSE06": 20.9}, {"member": "n = 2 (Hf30Sn2O64)", "r²SCAN+rVV10": 20.9, "r²SCAN": 21.7, "PBEsol": 22.2, "LDA": 21.0, "HSE06": 21.1}, {"member": "n = 4 (Hf28Sn4O64)", "r²SCAN+rVV10": 20.9, "r²SCAN": 22.0, "PBEsol": 22.3, "LDA": 20.9, "HSE06": 21.4}, {"member": "n = 6 (Hf26Sn6O64)", "r²SCAN+rVV10": 21.4, "r²SCAN": 22.2, "PBEsol": 22.8, "LDA": 21.1, "HSE06": 22.0}, {"member": "n = 8 (Hf24Sn8O64)", "r²SCAN+rVV10": 21.8, "PBEsol": 23.1, "LDA": 21.1}, {"member": "n = 12 (Hf20Sn12O64)", "note": "No value in r²SCAN+rVV10. It relaxed to a structure nearer to the Pbcn phase."}], "agreement": {"margin": 0.2, "all methods": {"on_each_member's_sign": {"agree": 6, "disagree": 0}, "on_each_pair's_order": {"agree": 0, "disagree": 0, "too_close_to_tell": 15}}, "PBEsol against r²SCAN+rVV10": {"on_each_member's_sign": {"agree": 6, "disagree": 0}, "on_each_pair's_order": {"agree": 9, "disagree": 0, "too_close_to_tell": 6}, "mean_difference": 1.35, "mean_absolute_difference_as_percent_of_the_mean_size": 6.4, "mean_absolute_difference_in_changes_between_members_as_percent_of_their_mean_size": 15.0}, "LDA against r²SCAN+rVV10": {"on_each_member's_sign": {"agree": 6, "disagree": 0}, "on_each_pair's_order": {"agree": 0, "disagree": 0, "too_close_to_tell": 15}, "mean_difference": -0.1, "mean_absolute_difference_as_percent_of_the_mean_size": 1.1, "mean_absolute_difference_in_changes_between_members_as_percent_of_their_mean_size": 96.7}, "r²SCAN against r²SCAN+rVV10": {"on_each_member's_sign": {"agree": 5, "disagree": 0}, "on_each_pair's_order": {"agree": 3, "disagree": 0, "too_close_to_tell": 7}, "mean_difference": 0.82, "mean_absolute_difference_as_percent_of_the_mean_size": 3.9, "mean_absolute_difference_in_changes_between_members_as_percent_of_their_mean_size": null}, "HSE06 against r²SCAN+rVV10": {"on_each_member's_sign": {"agree": 5, "disagree": 0}, "on_each_pair's_order": {"agree": 4, "disagree": 0, "too_close_to_tell": 6}, "mean_difference": 0.24, "mean_absolute_difference_as_percent_of_the_mean_size": 1.3, "mean_absolute_difference_in_changes_between_members_as_percent_of_their_mean_size": null}}}, {"quantity": "the polar phase's e33, in C/m²", "methods_and_checks": ["DFT, for one domain at 0 K, from structures that the learned potential PET-MAD proposed. Each functional has its own relaxations. Signs are for an axis along the polarisation, as counted from the fluorite structure. This quantity wasn't checked against measurements in HfO2 or ZrO2."], "members": [{"member": "n = 0 (Hf32O64)", "r²SCAN+rVV10": -1.4, "r²SCAN": -1.27, "PBEsol": -1.34, "LDA": -1.47, "HSE06": -1.3}, {"member": "n = 1 (Hf31SnO64)", "r²SCAN+rVV10": -1.49, "r²SCAN": -1.42, "PBEsol": -1.43, "LDA": -1.53, "HSE06": -1.5}, {"member": "n = 2 (Hf30Sn2O64)", "r²SCAN+rVV10": -1.6, "r²SCAN": -1.62, "PBEsol": -1.53, "LDA": -1.59, "HSE06": -1.76}, {"member": "n = 4 (Hf28Sn4O64)", "r²SCAN+rVV10": -1.91, "r²SCAN": -2.12, "PBEsol": -1.81, "LDA": -1.75, "HSE06": -2.26}, {"member": "n = 6 (Hf26Sn6O64)", "r²SCAN+rVV10": -2.41, "r²SCAN": -2.53, "PBEsol": -2.24, "LDA": -2.01, "HSE06": -2.83}, {"member": "n = 8 (Hf24Sn8O64)", "r²SCAN+rVV10": -2.83, "PBEsol": -2.56, "LDA": -2.13}, {"member": "n = 12 (Hf20Sn12O64)", "note": "No value in r²SCAN+rVV10. It relaxed to a structure nearer to the Pbcn phase."}], "agreement": {"margin": 0.015, "all methods": {"on_each_member's_sign": {"agree": 6, "disagree": 0}, "on_each_pair's_order": {"agree": 15, "disagree": 0}}, "PBEsol against r²SCAN+rVV10": {"on_each_member's_sign": {"agree": 6, "disagree": 0}, "on_each_pair's_order": {"agree": 15, "disagree": 0}, "mean_difference": 0.122, "mean_absolute_difference_as_percent_of_the_mean_size": 6.3, "mean_absolute_difference_in_changes_between_members_as_percent_of_their_mean_size": 13.8}, "LDA against r²SCAN+rVV10": {"on_each_member's_sign": {"agree": 6, "disagree": 0}, "on_each_pair's_order": {"agree": 15, "disagree": 0}, "mean_difference": 0.193, "mean_absolute_difference_as_percent_of_the_mean_size": 11.9, "mean_absolute_difference_in_changes_between_members_as_percent_of_their_mean_size": 52.1}, "r²SCAN against r²SCAN+rVV10": {"on_each_member's_sign": {"agree": 5, "disagree": 0}, "on_each_pair's_order": {"agree": 10, "disagree": 0}, "mean_difference": -0.03, "mean_absolute_difference_as_percent_of_the_mean_size": 6.2, "mean_absolute_difference_in_changes_between_members_as_percent_of_their_mean_size": 35.7}, "HSE06 against r²SCAN+rVV10": {"on_each_member's_sign": {"agree": 5, "disagree": 0}, "on_each_pair's_order": {"agree": 10, "disagree": 0}, "mean_difference": -0.168, "mean_absolute_difference_as_percent_of_the_mean_size": 11.8, "mean_absolute_difference_in_changes_between_members_as_percent_of_their_mean_size": 56.6}}}, {"quantity": "the polar phase's d33 with its plane clamped, in pm/V", "methods_and_checks": ["DFT, for one domain at 0 K, from structures that the learned potential PET-MAD proposed. Each functional has its own relaxations. Signs are for an axis along the polarisation, as counted from the fluorite structure. This quantity wasn't checked against measurements in HfO2 or ZrO2."], "members": [{"member": "n = 0 (Hf32O64)", "r²SCAN+rVV10": -3.42, "r²SCAN": -3.1, "PBEsol": -3.42, "LDA": -3.64, "HSE06": -3.11}, {"member": "n = 1 (Hf31SnO64)", "r²SCAN+rVV10": -3.69, "r²SCAN": -3.53, "PBEsol": -3.69, "LDA": -3.8, "HSE06": -3.7}, {"member": "n = 2 (Hf30Sn2O64)", "r²SCAN+rVV10": -4.01, "r²SCAN": -4.08, "PBEsol": -4.01, "LDA": -3.99, "HSE06": -4.45}, {"member": "n = 4 (Hf28Sn4O64)", "r²SCAN+rVV10": -4.93, "r²SCAN": -5.64, "PBEsol": -4.88, "LDA": -4.49, "HSE06": -6.04}, {"member": "n = 6 (Hf26Sn6O64)", "note": "Its own record lists a doubt. The polar phase's softest strain has a modulus of 75 GPa in r²SCAN+rVV10, 59 GPa in r²SCAN, 69 GPa in PBEsol, 84 GPa in LDA and 41 GPa in HSE06, so the constants d that involve it are uncertain.", "r²SCAN+rVV10": -6.62, "r²SCAN": -7.14, "PBEsol": -6.38, "LDA": -5.28, "HSE06": -8.34}, {"member": "n = 8 (Hf24Sn8O64)", "r²SCAN+rVV10": -8.18, "PBEsol": -7.58, "LDA": -5.67}, {"member": "n = 12 (Hf20Sn12O64)", "note": "No value in r²SCAN+rVV10. It relaxed to a structure nearer to the Pbcn phase."}], "agreement": {"margin": 0.05, "all methods": {"on_each_member's_sign": {"agree": 6, "disagree": 0}, "on_each_pair's_order": {"agree": 15, "disagree": 0}}, "PBEsol against r²SCAN+rVV10": {"on_each_member's_sign": {"agree": 6, "disagree": 0}, "on_each_pair's_order": {"agree": 15, "disagree": 0}, "mean_difference": 0.148, "mean_absolute_difference_as_percent_of_the_mean_size": 2.9, "mean_absolute_difference_in_changes_between_members_as_percent_of_their_mean_size": 11.3}, "LDA against r²SCAN+rVV10": {"on_each_member's_sign": {"agree": 6, "disagree": 0}, "on_each_pair's_order": {"agree": 15, "disagree": 0}, "mean_difference": 0.663, "mean_absolute_difference_as_percent_of_the_mean_size": 15.0, "mean_absolute_difference_in_changes_between_members_as_percent_of_their_mean_size": 55.0}, "r²SCAN against r²SCAN+rVV10": {"on_each_member's_sign": {"agree": 5, "disagree": 0}, "on_each_pair's_order": {"agree": 10, "disagree": 0}, "mean_difference": -0.164, "mean_absolute_difference_as_percent_of_the_mean_size": 7.9, "mean_absolute_difference_in_changes_between_members_as_percent_of_their_mean_size": 35.9}, "HSE06 against r²SCAN+rVV10": {"on_each_member's_sign": {"agree": 5, "disagree": 0}, "on_each_pair's_order": {"agree": 10, "disagree": 0}, "mean_difference": -0.594, "mean_absolute_difference_as_percent_of_the_mean_size": 15.8, "mean_absolute_difference_in_changes_between_members_as_percent_of_their_mean_size": 67.5}}}, {"quantity": "the tetragonal phase's mean static permittivity", "methods_and_checks": ["DFT, for one domain at 0 K, from structures that the learned potential PET-MAD proposed. Each functional has its own relaxations. Against measurements, the static permittivity of stress-free cells in r²SCAN+rVV10 had errors of −31 to +145% (8 values) in HfO2 and its alloys and −11 to +27% (6 values) in ZrO2 and its alloys."], "members": [{"member": "n = 0 (Hf32O64)", "r²SCAN+rVV10": 79.6, "r²SCAN": 122.1, "PBEsol": 85.4, "LDA": 56.2, "HSE06": 81.3}, {"member": "n = 1 (Hf31SnO64)", "note": "Its own record lists a doubt. The tetragonal phase's atoms moved further after its cell was relaxed, which leaves a stress of 0.4 GPa in r²SCAN.", "r²SCAN+rVV10": 88.2, "r²SCAN": 140.9, "PBEsol": 90.6, "LDA": 59.7, "HSE06": 113.3}, {"member": "n = 2 (Hf30Sn2O64)", "note": "In r²SCAN and HSE06 the tetragonal cell has distorted with the cell's own period, and only 27 to 40% of the Hf and Zr that could have eight bonds keep them. That can halve its permittivity. The other methods are in a less distorted form. The tetragonal phase's ions don't respond linearly to fields of ±1 MV/cm in r²SCAN+rVV10, so its linear values may hold only for much smaller ones.", "r²SCAN+rVV10": 93.9, "r²SCAN": 31.4, "PBEsol": 89.6, "LDA": 66.0, "HSE06": 29.9}, {"member": "n = 4 (Hf28Sn4O64)", "note": "In every method the tetragonal cell has distorted with the cell's own period, and only 54 to 64% of the Hf and Zr that could have eight bonds keep them. That can halve its permittivity.", "r²SCAN+rVV10": 40.8, "r²SCAN": 41.8, "PBEsol": 41.0, "LDA": 41.1, "HSE06": 36.0}, {"member": "n = 6 (Hf26Sn6O64)", "note": "In every method the tetragonal cell has distorted with the cell's own period, and only 62 to 73% of the Hf and Zr that could have eight bonds keep them. That can halve its permittivity.", "r²SCAN+rVV10": 53.4, "PBEsol": 47.3, "LDA": 48.5}, {"member": "n = 8 (Hf24Sn8O64)", "note": "In r²SCAN+rVV10, r²SCAN, PBEsol and HSE06 the tetragonal cell has distorted with the cell's own period, and only 54 to 62% of the Hf and Zr that could have eight bonds keep them. That can halve its permittivity. The other methods are in a less distorted form.", "r²SCAN+rVV10": 40.6, "r²SCAN": 38.3, "PBEsol": 46.8, "LDA": 53.7, "HSE06": 35.9}, {"member": "n = 12 (Hf20Sn12O64)", "note": "In every method the tetragonal cell has distorted with the cell's own period, and only 55 to 65% of the Hf and Zr that could have eight bonds keep them. That can halve its permittivity. The tetragonal phase's ions don't respond linearly to fields of ±1 MV/cm in r²SCAN+rVV10, so its linear values may hold only for much smaller ones.", "r²SCAN+rVV10": 33.9, "r²SCAN": 31.3, "PBEsol": 35.5, "LDA": 39.3, "HSE06": 30.6}], "agreement": {"margin": 0.6, "all methods": {"on_each_member's_sign": {"agree": 7, "disagree": 0}, "on_each_pair's_order": {"agree": 14, "disagree": 7}}, "PBEsol against r²SCAN+rVV10": {"on_each_member's_sign": {"agree": 7, "disagree": 0}, "on_each_pair's_order": {"agree": 18, "disagree": 1, "too_close_to_tell": 2}, "mean_difference": 0.829, "mean_absolute_difference_as_percent_of_the_mean_size": 6.2, "mean_absolute_difference_in_changes_between_members_as_percent_of_their_mean_size": 18.9}, "LDA against r²SCAN+rVV10": {"on_each_member's_sign": {"agree": 7, "disagree": 0}, "on_each_pair's_order": {"agree": 19, "disagree": 1, "too_close_to_tell": 1}, "mean_difference": -9.41, "mean_absolute_difference_as_percent_of_the_mean_size": 24.0, "mean_absolute_difference_in_changes_between_members_as_percent_of_their_mean_size": 68.5}, "r²SCAN against r²SCAN+rVV10": {"on_each_member's_sign": {"agree": 6, "disagree": 0}, "on_each_pair's_order": {"agree": 9, "disagree": 4, "too_close_to_tell": 2}, "mean_difference": 4.8, "mean_absolute_difference_as_percent_of_the_mean_size": 43.4, "mean_absolute_difference_in_changes_between_members_as_percent_of_their_mean_size": 148.4}, "HSE06 against r²SCAN+rVV10": {"on_each_member's_sign": {"agree": 6, "disagree": 0}, "on_each_pair's_order": {"agree": 9, "disagree": 5, "too_close_to_tell": 1}, "mean_difference": -8.33, "mean_absolute_difference_as_percent_of_the_mean_size": 27.5, "mean_absolute_difference_in_changes_between_members_as_percent_of_their_mean_size": 96.8}}}, {"quantity": "the monoclinic phase's mean static permittivity", "methods_and_checks": ["DFT, for one domain at 0 K, from structures that the learned potential PET-MAD proposed. Each functional has its own relaxations. Against measurements, the static permittivity of stress-free cells in r²SCAN+rVV10 had errors of −31 to +145% (8 values) in HfO2 and its alloys and −11 to +27% (6 values) in ZrO2 and its alloys."], "members": [{"member": "n = 0 (Hf32O64)", "r²SCAN+rVV10": 17.3, "r²SCAN": 17.6, "PBEsol": 18.2, "LDA": 17.5, "HSE06": 17.0}, {"member": "n = 1 (Hf31SnO64)", "r²SCAN+rVV10": 17.2, "r²SCAN": 17.6, "PBEsol": 18.2, "LDA": 17.4, "HSE06": 17.0}, {"member": "n = 2 (Hf30Sn2O64)", "r²SCAN+rVV10": 17.2, "r²SCAN": 17.6, "PBEsol": 18.1, "LDA": 17.3, "HSE06": 17.1}, {"member": "n = 4 (Hf28Sn4O64)", "r²SCAN+rVV10": 17.1, "r²SCAN": 17.7, "PBEsol": 18.0, "LDA": 17.2, "HSE06": 17.4}, {"member": "n = 6 (Hf26Sn6O64)", "r²SCAN+rVV10": 17.7, "r²SCAN": 18.3, "PBEsol": 18.6, "LDA": 17.4, "HSE06": 17.8}, {"member": "n = 8 (Hf24Sn8O64)", "r²SCAN+rVV10": 18.3, "r²SCAN": 18.7, "PBEsol": 19.2, "LDA": 17.7, "HSE06": 18.2}, {"member": "n = 12 (Hf20Sn12O64)", "note": "In every method the monoclinic cell lies 25 to 31% of the way from the pure phase to another monoclinic variant or the tetragonal phase, so its permittivity can be far from an undistorted one's.", "PBEsol": 20.2, "LDA": 19.2}]}]}